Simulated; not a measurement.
{"formula": "ScPt2Sn", "space_group": "Pmmn", "property": "optical response and colour of a metal", "method": {"name": "r²SCAN", "program": "dft", "known_error": "In our tests on 21 metals, its reflectance near 633 nm missed the measured one by 4 percentage points in the median, but by 19 to 28 in copper, TiN and AuAl₂, and in an earlier test by 38 in VN."}, "notes": ["The spectrum is that of independent particles, without local fields or spin–orbit coupling. The free electrons' damping isn't calculated, but taken as 0.1 eV. The transitions between bands are smeared by 0.1 eV, and their lifetimes, which would smooth peaks and dips, are left out.", "A reflectance is a flat surface's at normal incidence, and the colour is that of its mirror reflection in daylight. They and ε are means over polarisations. The film is free-standing and has that mean ε, and the sunlight is AM1.5G. The sphere is far smaller than the wavelength, and a value for a range is a mean over photon energy.", "The lowest plasmon is taken as the first energy at which ε₁ rises through zero with an ε₂ under 2, or under 5 if that zero is sharp. The strongest peak of energy loss can lie far higher. Over 8 eV ε₁ often grazes zero, so the plasmon can be many eV wide, and another zero could have counted. Its energy hasn't been tested against measurement."], "caution": "The crystal's structure or ground state is in some doubt; see the notes after the results.", "structure": {"origin_choice": 2, "cell": {"a": 4.861, "b": 5.844, "c": 4.939}, "sites": [["Sc", "2a", 0.25, 0.25, 0.2075], ["Pt", "4e", 0.25, 0.0007, 0.6976], ["Sn", "2b", 0.25, 0.75, 0.2071]], "relaxed_in": "r²SCAN", "starting_structure": "a calculated one from the Alexandria database"}, "values": {"unscreened_plasma_energy_of_free_electrons_eV": 4.51, "least_unscreened_plasma_energy_over_polarisations_eV": 3.25, "polarisation_of_plasmon_and_onset": "along a", "lowest_plasmon_eV": 12.79, "interband_onset_eV": null, "reflectance_percent": {"450 nm": 45, "550 nm": 50, "633 nm": 53, "650 nm": 54}, "permittivity_at_633_nm": {"ε1": 0.52, "ε2": 17}, "interband_ε2": {"0.5 eV": 61, "0.75 eV": 40, "1 eV": 30, "1.25 eV": 26, "1.5 eV": 22, "2 eV": 17, "3 eV": 14, "5 eV": 9.9}, "colour_CIELAB": {"L*": 76, "a*": 2, "b*": 5, "C*": 5}, "sunlight_absorbed_by_an_opaque_piece_percent": 43, "daylight_through_a_10_nm_film_percent": 28, "width_of_hyperbolic_range_eV": 0.0, "absorption_of_a_small_sphere_in_water_um2_per_um3": {"400 to 700 nm": 16, "700 to 1350 nm": 5.4}, "mean_interband_ε2_from_800_to_2500_nm": 34}, "ground_state": {"method": "r²SCAN", "program": "dft", "energy_above_hull_meV_per_atom": 74, "magnetic_order": "none"}, "notes_on_the_results": {"notes": ["The free electrons' plasma energy is 4.51 eV (5.2 along a, 3.2 along b and 4.8 along c). The plasmon is given for light polarised along a, where the crystal conducts best. That polarisation's ε₁ first rises through zero at 2.15 eV, but with an ε₂ of 12 that is too damped to count as a plasmon. The lowest zero that is sharp, or has little loss, is the plasmon at 12.79 eV.", "For light polarised along a, the ε₂ of the transitions between bands is already over 1 at 0.3 eV, the lowest energy that is looked at, so no onset is given. A clear window, in which it stays under 1 just above the plasmon, is looked for only where the plasmon lies under 5 eV.", "At 633 nm, by axis, ε is −2.3 + 13i along a, 12 + 19i along b and −7.9 + 18i along c. Depending on the polarisation, it reflects 51% along a, 48% along b and 62% along c, a contrast of 14 points.", "The absorption of a small sphere of it in water has no strong, clear peak between 0.5 and 5 eV, but rises to 46 μm² per μm³ by 5 eV. The sphere's plasmon needs ε₁ near −3.5 and a small ε₂.", "From 1.02 eV to 2.75 eV, ε₁ is negative for one polarisation and positive for another, and that is the widest of several such stretches. But to count as hyperbolic it has to be larger in size than ε₂ in both, and no such range is 0.05 eV wide. Within that stretch it comes nearest at 1.56 eV, where ε is −11 + 19i along a, 9.2 + 16i along b and −9.9 + 31i along c.", "The remaining notes are on the crystal's structure and ground state.", "Another structure of this formula, one built by analogy with a form of YPt₂Sn, in space group P6_3/mmc, lies 59 meV per atom below the crystal."]}, "run_times": {"this_property": ["r²SCAN single point with independent-particle optics (8 atoms, 420 k-points, 210-point k-mesh for the optics, 134 bands, k·p interpolation between the k-points): 1.8 min on 4 vCPUs (Intel Xeon)."]}}